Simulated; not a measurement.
{"formula": "C10H9N3O4", "space_group": "P-1", "property": "electric field gradients and quadrupole couplings", "method": {"name": "r²SCAN+rVV10", "program": "dft", "known_error": "In our tests on 74 crystals, 83 quadrupole couplings of various elements lay typically 10% from the measured ones, and within 25% four times in five, though small ones can be far off."}, "notes": ["The gradients are for atoms at rest. Vzz is the tensor's principal value of largest size. A coupling is the size of eQVzz/h, for the isotope's tabulated quadrupole moment Q (Stone, IAEA, INDC(NDS)-0833, 2021). A site's number counts its element's sites in the structure's order.", "Our tests had no ²H, and no ¹⁴N in a molecule. Where water or a CH₃, NH₃ or NH₄ group turns, a measured coupling is an average, and can be far smaller.", "The remaining notes are on the crystal's structure and ground state.", "In a crystal of molecules, the gap in r²SCAN+rVV10 was typically 35 to 45% narrower than by G₀W₀ in our tests."], "structure": {"cell": {"a": 5.871, "b": 7.123, "c": 11.787, "alpha": 103.31, "beta": 101.07, "gamma": 91.06}, "sites": [["C", "2i", 0.0822, 0.338, 0.0921], ["C", "2i", 0.1578, 0.8536, 0.0585], ["C", "2i", 0.1861, 0.3043, 0.9962], ["C", "2i", 0.2742, 0.827, 0.4867], ["C", "2i", 0.2845, 0.3182, 0.4842], ["C", "2i", 0.3018, 0.9129, 0.7093], ["C", "2i", 0.3651, 0.7492, 0.3875], ["C", "2i", 0.3789, 0.241, 0.3862], ["C", "2i", 0.4005, 0.831, 0.6004], ["C", "2i", 0.4159, 0.3232, 0.5964], ["H", "2i", 0.07, 0.119, 0.8184], ["H", "2i", 0.1388, 0.4256, 0.1808], ["H", "2i", 0.1051, 0.8857, 0.4751], ["H", "2i", 0.1141, 0.3746, 0.4743], ["H", "2i", 0.2433, 0.7861, 0.8893], ["H", "2i", 0.2687, 0.7447, 0.2989], ["H", "2i", 0.3066, 0.949, 0.1098], ["H", "2i", 0.2816, 0.2345, 0.2974], ["H", "2i", 0.3524, 0.3554, 0.9859], ["O", "2i", 0.1281, 0.013, 0.6961], ["O", "2i", 0.1329, 0.4801, 0.6857], ["O", "2i", 0.4015, 0.8757, 0.8056], ["O", "2i", 0.4375, 0.4085, 0.7995], ["N", "2i", 0.0328, 0.1862, 0.9034], ["N", "2i", 0.1319, 0.7615, 0.9443], ["N", "2i", 0.3222, 0.4092, 0.7008]], "relaxed_in": "r²SCAN+rVV10", "starting_structure": "a measured one from the Crystallography Open Database"}, "values": {"sites": {"C1": {"Vzz_1e21_V_per_m2": -2.55, "asymmetry": 0.35}, "C2": {"Vzz_1e21_V_per_m2": -2.33, "asymmetry": 0.15}, "C3": {"Vzz_1e21_V_per_m2": -2.49, "asymmetry": 0.27}, "C4": {"Vzz_1e21_V_per_m2": 3.45, "asymmetry": 0.15}, "C5": {"Vzz_1e21_V_per_m2": 3.25, "asymmetry": 0.27}, "C6": {"Vzz_1e21_V_per_m2": 3.7, "asymmetry": 0.21}, "C7": {"Vzz_1e21_V_per_m2": 3.14, "asymmetry": 0.26}, "C8": {"Vzz_1e21_V_per_m2": 3.24, "asymmetry": 0.04}, "C9": {"Vzz_1e21_V_per_m2": 3.2, "asymmetry": 0.24}, "C10": {"Vzz_1e21_V_per_m2": -3.15, "asymmetry": 0.65}, "H1": {"Vzz_1e21_V_per_m2": 1.61, "asymmetry": 0.2, "isotope": "2H", "quadrupole_coupling_size_MHz": 0.111, "highest_NQR_line_MHz": 0.089}, "H2": {"Vzz_1e21_V_per_m2": 3.01, "asymmetry": 0.06, "isotope": "2H", "quadrupole_coupling_size_MHz": 0.208, "highest_NQR_line_MHz": 0.159}, "H3": {"Vzz_1e21_V_per_m2": 2.86, "asymmetry": 0.02, "isotope": "2H", "quadrupole_coupling_size_MHz": 0.197, "highest_NQR_line_MHz": 0.149}, "H4": {"Vzz_1e21_V_per_m2": 2.89, "asymmetry": 0.04, "isotope": "2H", "quadrupole_coupling_size_MHz": 0.2, "highest_NQR_line_MHz": 0.152}, "H5": {"Vzz_1e21_V_per_m2": 2.35, "asymmetry": 0.18, "isotope": "2H", "quadrupole_coupling_size_MHz": 0.163, "highest_NQR_line_MHz": 0.129}, "H6": {"Vzz_1e21_V_per_m2": 2.91, "asymmetry": 0.03, "isotope": "2H", "quadrupole_coupling_size_MHz": 0.201, "highest_NQR_line_MHz": 0.153}, "H7": {"Vzz_1e21_V_per_m2": 2.54, "asymmetry": 0.11, "isotope": "2H", "quadrupole_coupling_size_MHz": 0.175, "highest_NQR_line_MHz": 0.137}, "H8": {"Vzz_1e21_V_per_m2": 2.9, "asymmetry": 0.04, "isotope": "2H", "quadrupole_coupling_size_MHz": 0.201, "highest_NQR_line_MHz": 0.152}, "H9": {"Vzz_1e21_V_per_m2": 3.0, "asymmetry": 0.08, "isotope": "2H", "quadrupole_coupling_size_MHz": 0.208, "highest_NQR_line_MHz": 0.16}, "O1": {"Vzz_1e21_V_per_m2": -12.1, "asymmetry": 0.57, "isotope": "17O", "quadrupole_coupling_size_MHz": 7.48, "highest_NQR_line_MHz": 2.13}, "O2": {"Vzz_1e21_V_per_m2": -22.1, "asymmetry": 0.68, "isotope": "17O", "quadrupole_coupling_size_MHz": 13.7, "highest_NQR_line_MHz": 3.81}, "O3": {"Vzz_1e21_V_per_m2": -13.6, "asymmetry": 0.48, "isotope": "17O", "quadrupole_coupling_size_MHz": 8.41, "highest_NQR_line_MHz": 2.42}, "O4": {"Vzz_1e21_V_per_m2": -22.0, "asymmetry": 0.7, "isotope": "17O", "quadrupole_coupling_size_MHz": 13.6, "highest_NQR_line_MHz": 3.78}, "N1": {"Vzz_1e21_V_per_m2": 3.24, "asymmetry": 0.29, "Vzz_axis": "at 90° to the line to its nearest atom, an H", "isotope": "14N", "quadrupole_coupling_size_MHz": 1.6, "highest_NQR_line_MHz": 1.32}, "N2": {"Vzz_1e21_V_per_m2": 3.02, "asymmetry": 0.79, "Vzz_axis": "at 89° to the line to its nearest atom, an H", "isotope": "14N", "quadrupole_coupling_size_MHz": 1.49, "highest_NQR_line_MHz": 1.41}, "N3": {"Vzz_1e21_V_per_m2": -2.62, "asymmetry": 0.09, "Vzz_axis": "at 62° to its shortest bond (to O)", "isotope": "14N", "quadrupole_coupling_size_MHz": 1.29, "highest_NQR_line_MHz": 0.998}}}, "ground_state": {"method": "r²SCAN+rVV10", "program": "dft", "energy_above_hull_meV_per_atom": 316, "magnetic_order": "none"}, "notes_on_the_results": {"notes": ["By Löwdin's projections, N1's p orbital along the axis of Vzz holds 1.18 electrons, and the two across it 1.39 each on average; N2's p orbital along the axis of Vzz holds 1.18 electrons, and the two across it 1.39 each on average; N3's p orbital along the axis of Vzz holds 1.13 electrons, and the two across it 1.05 each on average. These counts move charge from anions to cations, so they compare only between sites with like neighbours, and to about 0.03 electron. In our tests such counts followed large changes of a gradient, but not always those of about 10%.", "The remaining notes are on the crystal's structure and ground state.", "Its volume ends 8% smaller than in the measured structure from which it began. The calculation leaves out thermal and zero-point expansion."]}, "run_times": {"this_property": ["r²SCAN+rVV10 single point with electric field gradients (52 atoms, 96 k-points): 26 s on 16 vCPUs (AMD EPYC).", "r²SCAN+rVV10 single point (52 atoms, 96 k-points): 41 s on 16 vCPUs (AMD EPYC).", "Together these used 18 vCPU-minutes."]}}